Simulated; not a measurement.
{"formula": "RbMnP", "space_group": "P4/nmm", "property": "band gap", "method": {"name": "HSE06, without phonons or spin–orbit coupling", "program": "dft", "known_error": "In our tests on 44 magnetic insulators of 3d metals, HSE06 missed the measured gap, mostly an edge of absorption, by 0.7 eV on average, and was usually too wide."}, "notes": ["Whether the gap is direct is judged in the zone of the magnetic cell, which is twice as large as the crystal's primitive cell and folds its bands.", "The remaining notes are on the crystal's structure and ground state.", "r²SCAN+rVV10 can choose the wrong magnetic order, or give one to a crystal that really has none."], "caution": "The crystal's structure or ground state is in some doubt; see the notes after the results.", "structure": {"origin_choice": 2, "cell": {"a": 4.233, "c": 8.051}, "sites": [["Rb", "2c", 0.25, 0.25, 0.3554], ["Mn", "2a", 0.75, 0.25, 0], ["P", "2c", 0.25, 0.25, 0.8357]], "relaxed_in": "r²SCAN+rVV10", "starting_structure": "a calculated one from the Materials Project"}, "values": {"band_gap_eV": 1.94, "gap_type": "direct", "least_direct_gap_eV": 1.94}, "ground_state": {"method": "r²SCAN+rVV10", "program": "dft", "energy_above_hull_meV_per_atom": 0, "band_gap_eV": 1.22, "magnetic_order": "antiferromagnetic"}, "notes_on_the_results": {"notes": ["The remaining notes are on the crystal's structure and ground state.", "The crystal's relaxation moved far from the starting structure.", "The crystal's strongest bonds, judged by their lengths, formed layers before its relaxation, and now form a three-dimensional network."]}, "run_times": {"this_property": ["HSE06 single point with band energies (12 atoms, 36 k-points, bands at 4 k-points, spin-polarised): 33 s on 16 vCPUs (AMD EPYC)."]}}